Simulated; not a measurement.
{"formula": "Nb2Se3", "space_group": "P2_1/m", "property": "relaxed structure and formation energy", "method": {"name": "r²SCAN", "program": "dft", "known_error": "On compounds other than oxides and halides in our tests, it missed measured formation enthalpies by 0.06 eV per atom and volumes by 1.6% on average. Its competing phases and elements may have used any of our builds. Put on one zero, their energies agreed within 0.13 meV per atom in nine of ten, but about one magnetic run in fifty ended in another state."}, "notes": ["The hull is built from a list of measured and predicted phases of these elements, in the same method. Most of those were relaxed by a learned potential and then loosely by DFT, which in a few left the potential's cell as it was.", "In our tests the cohesive energies of 22 transition metals missed by 0.4 eV per atom on average, and a compound carries its elements' errors in proportion.", "The states at the Fermi level are averaged over about 0.1 eV.", "A label such as Nb1 counts that element's sites, in the structure's order.", "The formation energy is relative to bcc Nb and trigonal Se."], "caution": "Some of these results are doubtful; see the notes after them.", "structure": {"cell": {"a": 6.601, "b": 3.471, "c": 9.293, "beta": 104.17}, "sites": [["Nb", "2e", 0.1148, 0.25, 0.1341], ["Nb", "2e", 0.3216, 0.25, 0.5023], ["Se", "2e", 0.5248, 0.25, 0.298], ["Se", "2e", 0.7304, 0.25, 0.0123], ["Se", "2e", 0.9666, 0.25, 0.6576]], "relaxed_in": "r²SCAN", "before_relaxation": {"source": "a measured one from the Crystallography Open Database", "space_group": "P2_1/m", "cell": {"a": 6.503, "b": 3.434, "c": 9.215, "beta": 103.39}, "sites": [["Nb", "2e", 0.1138, 0.25, 0.1369], ["Nb", "2e", 0.3147, 0.25, 0.5036], ["Se", "2e", 0.5211, 0.25, 0.2967], ["Se", "2e", 0.7279, 0.25, 0.0144], ["Se", "2e", 0.9733, 0.25, 0.6564]]}}, "values": {"formation_energy_eV_per_atom": -1.0, "energy_above_hull_meV_per_atom": 38, "cohesive_energy_eV_per_atom": 5.09, "band_gap_eV": 0.0, "states_at_fermi_level_per_eV_per_atom": 0.4, "unenhanced_sommerfeld_coefficient_mJ_per_K2_per_mol_of_atoms": 0.94, "density_g_per_cm3": 6.8, "volume_Å3_per_atom": 20.65, "magnetic_order": "none", "dimensions_of_bonding": 3, "is_polar": false, "nearest_neighbours_Å": {"Nb–Se": 2.51}, "neighbours": {"Nb1": "6 Se at 2.51 to 2.76 Å and 5 Nb (2 at 3.11, 1 at 3.36 and 2 at 3.47 Å) [NbSe₆ octahedron, angles 78 to 105°]", "Nb2": "6 Se at 2.56 to 3.04 Å and 5 Nb (2 at 2.93, 1 at 3.36 and 2 at 3.47 Å) [NbSe₆ octahedron, uneven bonds, angles 75 to 110°]", "Se1": "4 Nb (2 at 2.56, 1 at 2.58 and 1 at 2.76 Å)", "Se2": "3 Nb (1 at 2.51 and 2 at 2.57 Å)", "Se3": "5 Nb (2 at 2.73, 2 at 2.75 and 1 at 3.04 Å)"}, "lowest_mixture_of_other_formulas": [{"formula": "Nb5Se8", "space_group": "P6_3/mmc", "share_of_atoms": 0.65, "formation_energy_eV_per_atom": -1.043, "structure_is_by_analogy": true}, {"formula": "Nb3Se4", "space_group": "P6_3/m", "share_of_atoms": 0.35, "formation_energy_eV_per_atom": -1.028, "structure_is_from": "the Materials Project"}], "energy_above_that_mixture_meV_per_atom": 38}, "measured": ["Measured at an unlisted temperature: a = 6.503 Å, b = 3.434 Å, c = 9.215 Å and β = 103.39° (Kadijk et al., Acta Crystallographica B 24, 1102, 1968; COD 2107255). The relaxed volume is 3.1% larger. In the measured cell, the relaxed fractional coordinates put every atom within 0.05 Å of its measured place.", "The measured Debye temperature is 223 K, from the heat capacity's T³ term, on a single crystal (Hu et al., arXiv:0801.1682, 2008).", "The measured superconducting critical temperature is 2 K, from the heat capacity, on a flux-grown single crystal (Hu et al., arXiv:0801.1682, 2008).", "The measured Sommerfeld coefficient is 9.96 mJ/K² per mole of formula units, by relaxation calorimetry, on a flux-grown single crystal (Hu et al., arXiv:0801.1682, 2008).", "Measured: Sommerfeld coefficient 1.99 mJ/(K² mol of atoms) (by relaxation calorimetry, on a flux-grown single crystal).", "Measured: density 7.012 g/cm³ (Mo2S3 type, X-ray density, X-ray diffraction).", "Measured: volume 20.02 Å³/atom (diffraction)."], "notes_on_the_results": {"notes": ["A learned potential took the relaxation's first steps, and DFT finished it. Its relaxation looked for no distortion of lower symmetry, except any that an order of spins or orbitals brings. A separate calculation of its harmonic phonons, in the same method, gave an imaginary mode. That may mean that the crystal would distort at 0 K, but in a metal or a magnet it can also be only an error of that calculation. These values are for the structure as given.", "Through its 6 Se, Nb1 shares a face with 1 Nb, edges with 4 Nb, and corners with 6 Nb (Nb–Se–Nb 124 to 130°). Through its 6 Se, Nb2 shares a face with 1 Nb, edges with 6 Nb, and corners with 6 Nb (Nb–Se–Nb 124 to 130°).", "Another structure of this formula, one built by analogy with a form of Nb₂Te₃, in space group C2/m, lies 1 meV per atom above the crystal, which counts as a tie, and has nearly the same volume.", "The relaxed crystal is itself among the listed phases, one from the Materials Project, and the Materials Project or the COD lists a sample in its space group.", "No lower state came from starting with parallel or opposed spins."]}, "run_times": {"relaxation_and_ground_state": ["r²SCAN single point, 5 runs (10 atoms): from 9 s (48 k-points, spin-polarised) to 11 s (168 k-points, light settings) on 4 vCPUs (AMD EPYC), summing to 50 s.", "r²SCAN single point, 9 runs: from 6 s (10 atoms, 150 k-points, spin-polarised, light settings) to 28 s (20 atoms, 90 k-points, spin-polarised, light settings) on 16 vCPUs, summing to 1.9 min.", "r²SCAN relaxation (10 atoms, 180 k-points, 7 steps): 8 s on 16 vCPUs (AMD EPYC).", "r²SCAN single point with band energies (10 atoms, 210 k-points, bands at 306 k-points): 11 s on 16 vCPUs (AMD EPYC).", "Together these used 39 vCPU-minutes."]}}